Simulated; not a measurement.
{"formula": "Sc2Mg2CuAu2Zn", "space_group": "P-4m2", "property": "surface energy and work function", "of": {"face": "(0 0 1)", "termination": "half a plane of AuZn, with ScMg at 1.67 Å beneath it as cut"}, "method": {"name": "r²SCAN on a slab", "program": "dft", "known_error": "In our r²SCAN tests, work functions were 0.2 eV too low on average and up to 0.7 (37 faces of 16 crystals), and five elements' mean surface energies within 21% of measurement; compounds' are untested."}, "notes": ["The surface stress is rough: in our test on one face of a metal, it went from 0.8 to 1.9 N/m with the mesh and the thickness.", "The cut leaves half of one plane on each side, and a face that ends in a whole plane can have very different values.", "The cut breaks 14.0 Au–Zn (3.27 to 3.29 Å), 9.4 Mg–Au (2.85 Å), 9.4 Mg–Zn (2.85 Å), 9.4 Sc–Au (2.85 Å), 9.4 Sc–Mg (3.34 Å), 9.4 Sc–Zn (2.85 Å) and 4.7 Cu–Au (3.29 Å) bonds per nm², for the two new faces together.", "The slab is bare and stoichiometric. A learned potential (PET-OMat) chose its cut and starting positions, from which r²SCAN relaxed it. A reconstruction may have been missed, and no other thickness was tried.", "The values leave out spin–orbit coupling."], "structure": {"cell": {"a": 4.621, "c": 6.576}, "sites": [["Sc", "2g", 0, 0.5, 0.245], ["Mg", "2g", 0, 0.5, 0.7536], ["Cu", "1a", 0, 0, 0], ["Au", "1b", 0.5, 0.5, 0], ["Au", "1d", 0, 0, 0.5], ["Zn", "1c", 0.5, 0.5, 0.5]], "relaxed_in": "r²SCAN", "starting_structure": "a calculated one from the Open Quantum Materials Database", "slab": {"atoms": 32, "thickness_A": 13.2, "surface_cell": {"a": 6.54, "b": 6.54, "gamma": 90.0}}}, "values": {"surface_energy_J_per_m2": 1.49, "work_function_eV": 4.1, "tensile_surface_stress_averaged_over_directions_N_per_m": 0.9, "outer_atoms_move_out_from_slab_middle_A": {"Au": -0.18, "Zn": 0.03}}, "ground_state": {"method": "r²SCAN", "program": "dft", "energy_above_hull_meV_per_atom": 17, "magnetic_order": "none"}, "notes_on_the_results": {"notes": ["Another cut of this face gives 1.43 J/m², as the mean of its two sides.", "Another cut of this face gives 1.45 J/m², as the mean of its two sides."]}, "run_times": {"this_property": ["The learned potential PET-OMat, first guess at the structure, which DFT may not use (8 atoms): 9 s on 4 vCPUs (AMD EPYC).", "The learned potential PET-OMat, screening and relaxations of candidate slabs, 4 runs (at most 112 atoms): from 21 s (1 face) to 4.4 min (13 faces) on 16 vCPUs, summing to 5.8 min.", "r²SCAN relaxation in a fixed cell, 6 runs (cell with vacuum): from 31 s (16 atoms, 64 k-points, 4 steps) to 2.1 min (48 atoms, 20 k-points, 5 steps) on 16 vCPUs, summing to 7.2 min.", "r²SCAN single point, 9 runs: from 17 s (16 atoms, 810 k-points) to 2.0 min (48 atoms, 42 k-points, cell with vacuum) on 16 vCPUs, summing to 7.7 min.", "r²SCAN single point, 3 runs (8 atoms): from 34 s (1,440 k-points) to 83 s (1,512 k-points) on 4 vCPUs (AMD EPYC), summing to 2.9 min.", "Together these used 5.7 vCPU-hours.", "These runs were for 6 cuts of its faces together."]}}